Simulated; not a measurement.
{"formula": "Ba2NiWO6", "space_group": "Fm-3m", "property": "vacancy", "of": {"defect": "O vacancy", "charge": 0}, "method": {"name": "r²SCAN+U (U = 2.4 eV on Ni and 3 eV on W) supercell, relaxed in a fixed cell", "program": "dft", "known_error": ""}, "notes": ["It is in an antiferromagnetic supercell of 80 atoms that repeats every 11.4 Å.", "With a U, the energy of elemental O has a shift that is fitted to measured formation enthalpies.", "In the compound the chemical potential of O is at most its element's, and wherever it is lower, the vacancy costs less by as much.", "Only the neutral defect was calculated, though in a crystal with a gap a charged one may cost less.", "The values leave out spin–orbit coupling.", "The remaining notes are on the crystal's structure and ground state.", "In our tests on oxides of divalent Mn or Ni, the gap in r²SCAN with a U was mostly too narrow, by up to 1.8 eV.", "r²SCAN+U can choose the wrong magnetic order, or give one to a crystal that really has none."], "values": {"formation_energy_with_its_atom_put_in_its_element_eV": 5.73, "element_as": "O₂'s fitted energy", "change_of_net_moment_muB": 0.0}, "structure": {"cell": {"a": 8.087}, "sites": [["Ba", "8c", 0.25, 0.25, 0.25], ["Ni", "4a", 0, 0, 0], ["W", "4b", 0.5, 0.5, 0.5], ["O", "24e", 0.2615, 0, 0]], "relaxed_in": "r²SCAN+U (U = 2.4 eV on Ni and 3 eV on W)", "starting_structure": "a measured one from the Crystallography Open Database"}, "ground_state": {"method": "r²SCAN+U", "program": "dft", "energy_above_hull_meV_per_atom": 0, "magnetic_order": "antiferromagnetic"}, "notes_on_the_results": {"notes": ["Relaxing moves the nearest atoms: 1 W by 0.11 Å outwards; 1 Ni by 0.03 Å inwards.", "The crystal's gap in r²SCAN+U is 3.65 eV, and the vacancy leaves 2.0 electrons in it, about 0.4 eV above the valence band, and 2.0 electrons in it, about 2.2 eV above the valence band. Further filled levels lie up to about 0.2 eV above the valence band.", "Taken as a simple anion's, the vacancy frees two electrons. A U can hold them on single atoms, so relaxations were started with them on chosen atoms, and with none chosen. In the lowest, they go mainly to 1 W at 1.9 Å and 1 Ni at 2.1 Å from the empty site. The moment within those atoms' spheres is 0.3 to 1.4 μB, against 0.0 to 1.7 in the crystal. Of the three starts, two ended in that state. The start with none chosen ended with them on 1 W at 1.9 Å and 1 Ni at 2.1 Å, 0.02 eV higher. Other placements may be lower.", "A learned potential (PET-OMat) gave DFT its first guess, and found no other low minimum by pushing the atoms around this vacancy."]}, "run_times": {"this_property": ["The learned potential PET-OMat, relaxations of a supercell with a vacancy (79 atoms, 1 defect position): 49 s on 16 vCPUs (AMD EPYC).", "r²SCAN+U single point (79 atoms, 2×2×2 k-mesh, spin-polarised): 72 s on 16 vCPUs (AMD EPYC).", "r²SCAN+U single point, 3 runs (spin-polarised): from 15 s (20 atoms, 32 k-points) to 6.4 min (79 atoms, 16 k-points) on 4 vCPUs, summing to 7.0 min.", "r²SCAN+U relaxation in a fixed cell, 3 runs (2×2×2 k-mesh, spin-polarised): from 60 s (80 atoms, 5 steps) to 7.8 min (79 atoms, 18 steps) on 16 vCPUs (AMD EPYC), summing to 13 min.", "r²SCAN+U relaxation in a fixed cell (79 atoms, 2×2×2 k-mesh, spin-polarised, 13 steps): 10 s on one H100 GPU.", "Together these used 4.4 vCPU-hours and 10 s of an H100.", "Its runs, timed or not, include those on the perfect crystal, but not any shared ones behind its element's energy."]}}